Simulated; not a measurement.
{"material": "amorphous SiO₂/largely crystalline HfO₂ with an oxide layer of Pr", "family": "dipole layers between amorphous silica and largely crystalline hafnia", "design": {"dopant": "Pr", "codopant": null, "share": 50}, "added_cations_1e14_per_cm2": {"Pr": 7.26}, "method": "Learned potentials made this structure. NEP89 quenched the two films, and PET-MAD relaxed them, and then, with every mass set to 25 u, melted the middle of the stack at 5000 K, held it at 3200 K for 4.5 ps, cooled it to 1400 K in 9 ps and then to 100 K, and relaxed it. r²SCAN in our DFT code at 500 eV (PAW, Γ point, dipole correction) then relaxed it for up to 12 steps, towards 0.12 eV/Å. Atoms tagged 0 stayed where the potentials put them, and those tagged 2 moved as one body. The undoped stacks' and crystalline oxides' values were calculated beforehand in our DFT code, with the same PAW files. A threshold shift is the vacuum step of a blank, which is the same stack with a layer of HfO₂, less this stack's. The learned potential is poor for open 4f shells, so it melted La in place of Pr, and only the DFT relaxation tells the two apart. There Pr is trivalent, with its 4f electrons held in the core, so their levels are left out of the gap.", "check_against_measurements": "This method missed its check: for six elements, differences between mean shifts were 0.32 V off, where 0.25 was allowed and predicting no change gives 0.44. That supports a large change's direction, and not its size. The other quantities are unchecked. No measured shift was compared for Pr.", "limits": "There is no silicon channel, gate metal or fixed charge, and the layer was put at the interface by hand. The potentials have no explicit long-range electrostatics. PET-MAD's energies favour large dipoles more than r²SCAN's do, so it probably exaggerates differences between layers. The slab's free faces can set its gap. The melt's height is fixed by an assumed volume for each oxide, which the added thickness mostly repeats.", "note": "This is one small glass. Its step scatters from glass to glass by 0.6 to 1.2 V, depending on the layer, so only the mean of many is a prediction. A state's shares are as our DFT code divides it among the atoms, and another division would give other shares.", "caution": "Some of these results are doubtful; see the notes after them.", "zero_of_the_shifts": "The blank only adds HfO₂ to HfO₂, which should shift nothing, yet its vacuum step lies 0.26 ± 0.05 V from that of the stack with no layer, for an unknown cause. So the zero of these shifts is unsure by about that much, and those from the blank were mostly more negative than the measured ones.", "threshold_shift_of_all_cells_V": {"mean": -0.682, "standard_error": 0.071, "cells": 128, "mean_from_the_stack_with_no_layer": -0.417}, "r2SCAN": {"vacuum_step_hafnia_less_silica_eV": -0.05, "slab_gap_eV": 3.922, "highest_filled_state_shares": {"O": 0.94, "Si": 0.0, "Hf": 0.05, "Pr": 0.01}, "lowest_empty_state_shares": {"O": 0.63, "Si": 0.24, "Hf": 0.02, "Pr": 0.12}, "threshold_shift_V": -1.217, "largest_force_left_eV_per_angstrom": 0.081, "dopants": {"Pr": {"effective_coordination_number": 5.54, "oxygen_bond_angstrom": 2.416, "share_of_its_oxygens_on_Si": 0.47, "share_of_its_oxygens_on_Hf": 0.59}}, "Si_O_Si_bridges": 43, "oxygens_on_one_Si": 11, "O_O_bonds": 0}, "structure_from_the_learned_potentials": {"cell_angstrom": [10.5, 10.5, 30.0], "elements": "O O Si O O O O O O Si Si O Si Si Si O O O Si O O O Si O O O Si Si O O Si O O O Si O Si O O Si O O O O O Si O Si O Si Si O O Si Si Si O O O O O Si O O O O Si Si O O O O Hf O O Hf Hf O O Hf O O O Hf O O O O O O O O O Hf O O O Hf Hf O O Hf O Hf O O Hf O Hf O Hf O O O Hf O Hf Hf O O O O O Hf Hf O Hf Hf Hf Hf O O O O O O Hf O O O O Hf O O O O O Pr Pr O O O O Pr O Pr O O O Pr O Pr Pr Pr", "tags": "01111011100000101111101111100001011011100010001001100011011011101101010121122121111122211211222211222111122221212111122222112112111111221122222211111111111111111111", "positions_angstrom": [[4.499, 5.243, 8.31], [2.013, 2.675, 9.977], [6.828, 4.331, 11.647], [5.163, 8.726, 14.399], [2.103, 8.463, 11.825], [5.368, 9.921, 8.139], [5.414, 5.071, 15.712], [8.529, 0.484, 10.986], [7.784, 5.765, 11.289], [0.792, 3.009, 8.96], [7.914, 2.068, 6.686], [8.447, 5.785, 8.819], [2.76, 0.124, 5.945], [0.438, 2.083, 6.175], [7.719, 6.706, 9.967], [2.792, 8.955, 5.532], [1.798, 2.629, 12.616], [8.318, 8.22, 10.261], [1.461, 5.498, 14.132], [6.175, 6.941, 9.495], [9.991, 9.084, 12.066], [0.823, 3.657, 5.791], [3.491, 8.262, 10.987], [5.935, 1.021, 10.154], [7.388, 9.0, 12.593], [7.735, 3.154, 10.909], [2.146, 1.736, 11.286], [3.788, 9.513, 8.333], [1.086, 4.467, 8.241], [6.609, 2.054, 5.681], [2.963, 7.455, 6.363], [3.657, 6.78, 10.347], [4.731, 3.863, 6.055], [5.646, 2.831, 12.14], [4.91, 5.942, 9.733], [4.02, 1.155, 5.527], [0.376, 2.901, 13.385], [1.367, 10.004, 13.749], [4.816, 8.505, 11.882], [8.201, 5.135, 7.362], [9.337, 1.757, 5.932], [6.716, 5.608, 6.793], [9.625, 2.324, 12.457], [8.079, 3.522, 7.39], [2.84, 0.066, 7.565], [6.01, 0.874, 8.555], [5.415, 4.878, 10.876], [5.057, 2.26, 6.213], [9.622, 5.495, 6.592], [8.96, 2.107, 10.967], [5.257, 1.393, 11.576], [3.342, 8.028, 7.84], [1.396, 0.926, 5.485], [5.08, 5.308, 6.78], [1.017, 9.653, 12.243], [5.906, 3.57, 16.098], [7.493, 1.018, 7.876], [1.168, 0.443, 11.233], [4.038, 5.184, 18.751], [1.676, 6.366, 6.38], [0.255, 4.549, 13.416], [5.76, 9.22, 13.001], [9.961, 2.673, 9.839], [4.261, 6.503, 5.982], [3.461, 9.459, 9.903], [2.209, 4.607, 15.255], [0.707, 5.04, 6.729], [8.523, 9.362, 11.428], [0.707, 1.94, 7.757], [6.938, 4.57, 13.266], [5.08, 1.998, 7.826], [5.719, 0.354, 12.752], [9.077, 4.727, 22.976], [5.611, 9.958, 20.844], [8.137, 7.631, 20.421], [3.825, 2.14, 24.081], [7.325, 2.141, 24.083], [2.007, 9.744, 16.379], [5.574, 6.089, 24.456], [2.021, 8.798, 18.277], [2.019, 10.467, 20.873], [5.586, 7.296, 19.736], [0.35, 7.518, 18.584], [7.822, 9.702, 16.673], [0.321, 8.863, 22.7], [9.078, 3.285, 24.505], [3.825, 8.863, 22.697], [8.602, 8.807, 18.252], [5.494, 1.997, 20.726], [3.829, 6.141, 22.498], [5.291, 2.602, 14.939], [6.08, 8.968, 17.639], [7.319, 8.862, 22.698], [9.07, 9.975, 22.983], [7.323, 6.143, 22.498], [9.07, 0.841, 24.456], [6.545, 0.358, 15.625], [9.224, 6.979, 17.503], [5.573, 9.979, 22.986], [7.33, 3.612, 22.69], [2.074, 3.282, 24.499], [0.107, 0.601, 20.245], [0.644, 6.849, 14.49], [5.109, 3.473, 19.448], [9.213, 5.128, 20.804], [0.325, 6.143, 22.496], [5.578, 4.729, 22.974], [5.574, 0.844, 24.462], [0.322, 7.386, 24.086], [8.917, 10.243, 20.836], [3.824, 7.387, 24.086], [3.648, 9.99, 18.7], [9.069, 8.531, 24.51], [5.51, 4.945, 20.894], [0.542, 6.129, 20.211], [0.408, 2.422, 17.602], [7.393, 5.871, 20.341], [0.323, 2.14, 24.08], [2.073, 6.087, 24.452], [3.827, 3.611, 22.688], [2.073, 0.84, 24.453], [0.321, 0.892, 22.497], [7.704, 5.936, 18.289], [7.52, 1.559, 20.43], [7.32, 7.387, 24.087], [5.244, 3.002, 17.463], [0.76, 0.918, 16.371], [2.073, 9.974, 22.981], [6.953, 8.995, 19.578], [3.849, 6.348, 20.414], [2.368, 7.577, 20.018], [7.168, 3.46, 19.501], [2.141, 5.069, 20.828], [9.457, 2.191, 20.053], [3.831, 0.892, 22.499], [2.073, 8.53, 24.509], [3.897, 0.635, 20.351], [3.42, 2.286, 19.269], [7.321, 0.893, 22.499], [0.325, 3.612, 22.686], [5.57, 8.534, 24.515], [2.077, 4.726, 22.974], [9.074, 6.089, 24.454], [5.576, 3.287, 24.501], [9.241, 0.427, 15.992], [9.399, 5.466, 16.166], [2.729, 5.953, 13.214], [9.023, 3.607, 18.004], [4.44, 0.626, 16.71], [3.66, 1.275, 11.462], [0.642, 10.399, 18.442], [0.125, 2.233, 14.782], [7.506, 3.342, 16.078], [7.71, 1.757, 14.414], [0.32, 4.996, 18.62], [2.212, 3.831, 17.509], [2.606, 1.842, 16.277], [8.317, 7.904, 15.828], [7.239, 0.528, 18.794], [5.254, 6.887, 17.27], [3.094, 7.535, 17.016], [2.624, 8.264, 14.69], [8.744, 6.16, 14.237], [4.323, 4.286, 13.627]]}, "structure_after_r2SCAN": {"cell_angstrom": [10.5, 10.5, 30.0], "elements": "O O Si O O O O O O Si Si O Si Si Si O O O Si O O O Si O O O Si Si O O Si O O O Si O Si O O Si O O O O O Si O Si O Si Si O O Si Si Si O O O O O Si O O O O Si Si O O O O Hf O O Hf Hf O O Hf O O O Hf O O O O O O O O O Hf O O O Hf Hf O O Hf O Hf O O Hf O Hf O Hf O O O Hf O Hf Hf O O O O O Hf Hf O Hf Hf Hf Hf O O O O O O Hf O O O O Hf O O O O O Pr Pr O O O O Pr O Pr O O O Pr O Pr Pr Pr", "tags": "01111011100000101111101111100001011011100010001001100011011011101101010121122121111122211211222211222111122221212111122222112112111111221122222211111111111111111111", "positions_angstrom": [[4.499, 5.243, 8.31], [2.013, 2.666, 9.972], [6.827, 4.335, 11.632], [5.071, 8.794, 14.27], [2.22, 8.532, 11.918], [5.368, 9.921, 8.139], [5.548, 4.941, 15.734], [8.574, 0.498, 10.983], [7.787, 5.782, 11.28], [0.792, 3.009, 8.96], [7.914, 2.068, 6.686], [8.447, 5.785, 8.819], [2.76, 0.124, 5.945], [0.438, 2.083, 6.175], [7.721, 6.723, 9.962], [2.792, 8.955, 5.532], [1.844, 2.612, 12.615], [8.325, 8.235, 10.247], [1.582, 5.464, 14.16], [6.191, 6.964, 9.444], [10.05, 9.062, 12.002], [0.823, 3.657, 5.791], [3.553, 8.318, 10.992], [5.964, 1.052, 10.14], [7.445, 9.044, 12.6], [7.734, 3.163, 10.88], [2.183, 1.728, 11.282], [3.788, 9.513, 8.333], [1.086, 4.467, 8.241], [6.609, 2.054, 5.681], [2.963, 7.455, 6.363], [3.678, 6.834, 10.341], [4.731, 3.863, 6.055], [5.608, 2.918, 12.06], [4.92, 5.981, 9.723], [4.02, 1.155, 5.527], [0.418, 2.903, 13.36], [1.306, 10.025, 13.792], [4.96, 8.603, 11.73], [8.201, 5.135, 7.362], [9.337, 1.757, 5.932], [6.716, 5.608, 6.793], [9.649, 2.388, 12.418], [8.079, 3.522, 7.39], [2.84, 0.066, 7.565], [6.01, 0.874, 8.555], [5.435, 4.938, 10.863], [5.057, 2.26, 6.213], [9.622, 5.495, 6.592], [8.966, 2.128, 10.95], [5.285, 1.444, 11.558], [3.342, 8.028, 7.84], [1.396, 0.926, 5.485], [5.08, 5.308, 6.78], [1.045, 9.676, 12.271], [6.003, 3.411, 16.093], [7.493, 1.018, 7.876], [1.197, 0.444, 11.24], [4.06, 5.055, 18.677], [1.676, 6.366, 6.38], [0.361, 4.552, 13.394], [5.807, 9.298, 12.941], [9.948, 2.691, 9.805], [4.261, 6.503, 5.982], [3.411, 9.484, 9.884], [2.318, 4.49, 15.216], [0.707, 5.04, 6.729], [8.567, 9.372, 11.415], [0.707, 1.94, 7.757], [7.002, 4.558, 13.248], [5.08, 1.998, 7.826], [5.819, 0.432, 12.711], [9.13, 4.665, 22.913], [5.648, 9.871, 20.781], [8.047, 7.656, 20.327], [3.878, 2.078, 24.019], [7.378, 2.079, 24.021], [2.117, 9.686, 16.345], [5.627, 6.027, 24.394], [2.069, 8.709, 18.206], [2.069, 10.371, 20.8], [5.54, 7.216, 19.585], [0.356, 7.402, 18.49], [7.84, 9.517, 16.435], [0.374, 8.801, 22.637], [9.131, 3.222, 24.443], [3.878, 8.8, 22.634], [8.566, 8.735, 18.087], [5.532, 1.914, 20.692], [3.882, 6.079, 22.435], [5.418, 2.509, 14.88], [6.07, 8.847, 17.414], [7.372, 8.799, 22.636], [9.123, 9.913, 22.92], [7.376, 6.08, 22.435], [9.124, 0.779, 24.393], [6.598, 0.247, 15.502], [9.237, 6.91, 17.397], [5.626, 9.917, 22.923], [7.382, 3.55, 22.627], [2.127, 3.22, 24.436], [0.159, 0.534, 20.162], [0.736, 6.793, 14.533], [5.173, 3.368, 19.402], [9.254, 5.112, 20.682], [0.378, 6.081, 22.434], [5.631, 4.667, 22.912], [5.627, 0.782, 24.4], [0.375, 7.324, 24.023], [8.99, 10.198, 20.765], [3.876, 7.325, 24.023], [3.72, 9.881, 18.64], [9.122, 8.468, 24.448], [5.56, 4.88, 20.817], [0.621, 6.025, 20.118], [0.428, 2.263, 17.52], [7.426, 5.869, 20.288], [0.376, 2.077, 24.017], [2.126, 6.025, 24.39], [3.88, 3.549, 22.625], [2.126, 0.778, 24.39], [0.374, 0.83, 22.434], [7.765, 5.864, 18.238], [7.551, 1.448, 20.364], [7.373, 7.324, 24.024], [5.246, 2.834, 17.406], [0.82, 0.815, 16.262], [2.126, 9.912, 22.918], [6.849, 8.934, 19.382], [3.87, 6.229, 20.358], [2.398, 7.46, 19.92], [7.202, 3.331, 19.402], [2.216, 4.979, 20.795], [9.488, 2.109, 19.964], [3.884, 0.83, 22.436], [2.126, 8.468, 24.446], [3.934, 0.548, 20.288], [3.451, 2.189, 19.209], [7.374, 0.83, 22.437], [0.378, 3.55, 22.623], [5.623, 8.471, 24.452], [2.13, 4.664, 22.912], [9.127, 6.027, 24.392], [5.629, 3.224, 24.438], [9.297, 0.247, 15.819], [9.476, 5.332, 16.163], [2.852, 5.986, 13.28], [9.123, 3.586, 18.038], [4.514, 0.486, 16.63], [3.693, 1.252, 11.446], [0.68, 10.262, 18.372], [0.079, 2.211, 14.73], [7.604, 3.187, 16.146], [7.921, 1.69, 14.443], [0.535, 4.824, 18.602], [2.305, 3.638, 17.468], [2.641, 1.731, 16.127], [8.363, 7.744, 15.638], [7.143, 0.438, 18.743], [5.198, 6.725, 17.244], [3.092, 7.429, 16.896], [2.66, 8.249, 14.631], [8.865, 6.014, 14.168], [4.44, 4.277, 13.695]]}, "notes_on_the_results": {"known_limit": "Where our DFT code holds a lanthanide's 4f shell in the core, it uses pslibrary's PAW files with an added f projector. That projector was set by agreement with VASP, so a repeat in VASP isn't wholly independent. "}, "run_times": ["melt and quench of 2 cells with the learned potential PET-MAD, 64 runs (164 atoms): 1,977 to 4,476 s each on 4 vCPUs (AMD EPYC, Intel Xeon).", "r²SCAN relaxation in our DFT code, 128 runs (164 atoms): 141 to 1,120 s each on 16 vCPUs (AMD EPYC, Intel Xeon).", "HSE06 single point in our DFT code, 4 runs (164 atoms): 504 to 854 s each on 16 vCPUs (AMD EPYC, Intel Xeon)."]}